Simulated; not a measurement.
{"formula": "K2Na2IrO4", "space_group": "P2_1/c", "property": "Mössbauer parameters", "of": {"nucleus": "193Ir"}, "method": {"name": "r²SCAN", "program": "dft", "known_error": "These runs use the DFT code's usual PAW data, as the ground state did."}, "notes": ["The hyperfine field rests on the calculated magnetic order, leaves out its orbital and dipolar parts, which can be as large, and isn't given as a value. It has hardly been tested at this nucleus, and may be several times off.", "Spin–orbit coupling is left out, which can move the gradients at and beside Ir. In our tests it moved some heavy elements' by next to nothing, and Bi's in Bi₂Se₃ by over half.", "The gradients are those of the magnetic state, whose order, uneven filling of the orbitals or slight distortion can give a site a gradient or an asymmetry that the structure's symmetry forbids.", "The gradient at Ir depends on how its open d shell is filled, which spin–orbit coupling, left out here, can change. In our tests on four salts of Fe with nearly degenerate d orbitals, the splittings were mostly 1.6 to 3 times too large.", "The remaining notes are on the crystal's structure and ground state.", "With spin–orbit coupling a gap in r²SCAN is usually too narrow, so it needn't be nearer the real one than the gap without.", "The magnetic orders were compared without spin–orbit coupling, which is strong on Ir, and can change which is lowest.", "r²SCAN can choose the wrong magnetic order, or give one to a crystal that really has none."], "caution": "The crystal's structure or ground state is in some doubt; see the notes after the results.", "values": {"sites": {"Ir": {"isomer_shift_mm_per_s": 1.79, "quadrupole_splitting_mm_per_s": 8.17, "Vzz_1e21_V_per_m2": 53.0, "asymmetry": 0.07, "Vzz_axis": "at 89° to its shortest bond (to O)", "contact_hyperfine_field_T": null}}}, "structure": {"cell": {"a": 5.986, "b": 11.111, "c": 9.306, "beta": 112.91}, "sites": [["K", "4e", 0.1548, 0.133, 0.2789], ["K", "4e", 0.1657, 0.6377, 0.0027], ["Na", "4e", 0.0668, 0.1081, 0.9069], ["Na", "4e", 0.4313, 0.6128, 0.405], ["Ir", "4e", 0.4862, 0.13, 0.7297], ["O", "4e", 0.2168, 0.0346, 0.7243], ["O", "4e", 0.2415, 0.7248, 0.7603], ["O", "4e", 0.2789, 0.2314, 0.5671], ["O", "4e", 0.2983, 0.5348, 0.5994]], "relaxed_in": "r²SCAN", "starting_structure": "a calculated one from the Materials Project"}, "ground_state": {"method": "r²SCAN", "program": "dft", "energy_above_hull_meV_per_atom": 0, "magnetic_order": "antiferromagnetic"}, "notes_on_the_results": {"notes": ["The parameters are for atoms at rest. Velocities are for the γ ray of 73 keV. The splitting has the sign of eQVzz, for the ground level's tabulated quadrupole moment Q of +751 mb (Stone, IAEA, INDC(NDS)-0833, 2021).", "At Ir the calculation gives a contact hyperfine field of size 81.6 T.", "By Löwdin's projections in the DFT code, Ir's d orbitals hold 6.99 electrons, and dxy + dx²−y² − (dxz + dyz)/2 − dz² is −0.77, with z along the axis of Vzz. These counts move charge from anions to cations, so they compare only between sites with like neighbours, and to about 0.03 electron. A positive imbalance makes Vzz more positive, but uneven p orbitals, which aren't counted, often outweigh it.", "The isomer shift is against Ir metal, from the density at the nucleus by a straight line that is fitted to the measured shifts of 7 sites. So few sites make the known error itself unsure, and five of them are complex ions, which we calculated in salts of our own choice.", "The remaining notes are on the crystal's structure and ground state.", "The ground state's band edges weren't searched for again with spin–orbit coupling, so its gap with that may be too wide.", "Without a U, the gap in r²SCAN of a compound with moments on an open d shell can be several times too narrow."]}, "run_times": {"this_property": ["r²SCAN single point with electric field gradients (72 atoms, 40 k-points, spin-polarised): 70 s on 16 vCPUs (Intel Xeon).", "r²SCAN single point (72 atoms, 40 k-points, spin-polarised): 2.9 min on 16 vCPUs (AMD EPYC).", "Together these used 66 vCPU-minutes."]}}